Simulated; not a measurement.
{"formula": "K5AuP2", "space_group": "P6_3/mmc", "property": "point defect", "of": {"defect": "interstitial K"}, "method": {"name": "HSE06 supercell at one k-point, with the atoms held where r²SCAN+rVV10 left them after a search in PBEsol, and corrected for its size", "program": "VASP 6.6.1, with our DFT code for the band gap and the permittivities, and pydefect 0.10.1 for the correction"}, "notes": ["Charges from +1 to −1 were calculated, in a supercell of 48 atoms whose images lie 9.7 Å apart. There, at one mean-value k-point, away from Γ, VASP relaxed seven defect structures with PBEsol, and then, with r²SCAN+rVV10, the best at each charge that the defect held. A relaxation stops, often at its first step in the second functional, once it is predicted to gain under 4 meV more in the first or 8 meV in the second, and that gain is counted. One that runs out of steps may have up to 50 meV left. The size correction (after Kumagai and Oba) uses a static permittivity of 7.5 to 19.8 by axis.", "Only its likeliest places were calculated, so a lower one may have been missed. Only the nearest neighbours are listed, so longer bonds may be left out.", "A shallow level's depth isn't the hybrid's own, since the model takes its mass and permittivity from the study in r²SCAN."], "caution": "Some of these results are doubtful; see the notes after them.", "values": {"host_band_gap_eV": 1.23, "stable_charges": [1, 0], "transition_levels": [{"charges": "+1/0", "above_valence_band_eV": 1.19, "below_conduction_band_eV": 0.04, "kind": "shallow donor"}]}, "structure": {"cell": {"a": 5.597, "c": 18.645}, "sites": [["K", "2c", "1/3", "2/3", 0.25], ["K", "4e", 0, 0, 0.1466], ["K", "4f", "1/3", "2/3", 0.049], ["Au", "2d", "1/3", "2/3", 0.75], ["P", "4f", "1/3", "2/3", 0.6221]], "relaxed_in": "r²SCAN+rVV10", "starting_structure": "a measured one from the Crystallography Open Database"}, "ground_state": {"method": "r²SCAN+rVV10", "program": "our DFT code", "energy_above_hull_meV_per_atom": 0, "magnetic_order": "none"}, "notes_on_the_results": {"notes": ["VASP then ran HSE06 on two of the defect's structures and on the perfect cell, with the atoms held. Those are the states that were stable in r²SCAN or might become so, and the hybrid hasn't tested any other charge. The valence-band top is the perfect cell's highest level, moved by r²SCAN's step from its k-point to the true top, and the gap of 1.2 eV is HSE06's by our DFT code. These values leave out spin–orbit coupling, which hardly changes the ground state's gap.", "As the Fermi level rises through the gap, the defect's charge goes from +1 to 0. (+1/0) is shallow: no deeper state of its electron was found, and a hydrogen-like model with a calculated band mass of 0.32 free-electron masses binds it by roughly 0.041 eV. No negative state was found to be stable in the gap.", "Counting from the valence-band top, the study from r²SCAN+rVV10's energies, in the same gap, has (+1/0) shallow, about 0.041 eV from the conduction-band bottom by a hydrogen-like model.", "At a charge of +1, it has 8 K at 3.31 to 3.63 Å and 6 P at 3.61 to 3.88 Å.", "At a charge of −1 at least one starting structure didn't settle, or rearranged the whole cell, and is left out.", "The remaining notes are on the crystal's structure and ground state.", "At its size, the gap in r²SCAN+rVV10 is typically 20 to 40% too narrow, by our tests, and can be under half the real one."], "on_the_method": {"known_error": "This sort of defect wasn't checked systematically, but donors' levels deeper than 0.1 eV were 0.3 eV from measured ones on average, and anion vacancies' 0.5 eV."}}, "run_times": {"this_property": ["Our DFT code, r²SCAN single point, 2 runs (16 atoms): 14 s (32 k-points) and 22 s (98 k-points) on 4 vCPUs (AMD EPYC).", "Our DFT code, r²SCAN single point with band energies (16 atoms, 72 k-points, bands at 47 k-points): 10 s on 16 vCPUs (AMD EPYC).", "Our DFT code, r²SCAN single point with band energies (16 atoms, 72 k-points, bands at 8 k-points): 22 s on 4 vCPUs (AMD EPYC).", "Our DFT code, HSE06 single point with band energies (16 atoms, 50 k-points, bands at 1 k-point): 73 s on 32 vCPUs (AMD EPYC).", "Our DFT code, r²SCAN single point with band energies (16 atoms, 54 k-points, bands at 4 k-points): 12 s on 4 vCPUs (AMD EPYC).", "Our DFT code, r²SCAN DFPT Γ-point phonons, permittivity and Born charges with their ground state (16 atoms, 72 k-points, further k-points of its own for the field's response): 91 s on 16 vCPUs (AMD EPYC).", "Our DFT code, r²SCAN DFPT Γ-point phonons with their ground state (16 atoms, 243 k-points): 1.7 min on 16 vCPUs (AMD EPYC).", "pydefect, finite-size charge corrections, 8 runs: 2 to 3 s each on 4 vCPUs, summing to 19 s.", "Its runs, timed or not, include those on the perfect crystal, and the semilocal search for the defect's structures."]}}